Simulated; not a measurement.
{"formula": "CsTlBr2", "space_group": "R-3m", "property": "relaxed structure and formation energy", "method": {"name": "r²SCAN+rVV10", "program": "our DFT code"}, "notes": ["A learned potential took the relaxation's first steps, and DFT finished it. No distortion of lower symmetry was looked for, except any that an order of spins or orbitals brings, so the crystal may be unstable against one.", "The values with spin–orbit coupling rest on a further run, with no atom moved. All the others leave it out. In our tests on six compounds, our DFT code and VASP differed by 0.01 eV per atom on average in the coupling's effect on the formation energy.", "The hull is built from a list of measured and predicted phases of these elements, in the same method. Most of those were relaxed by a learned potential and then loosely by DFT, which in a few left the potential's cell as it was.", "Without spin–orbit coupling, which lowers free atoms of Tl, Pb, Bi and Po, the cohesive energy is too high.", "The formation energy is relative to bcc Cs, hcp Tl and solid Br₂.", "Our list of phases has no other structure of this formula, so none was compared.", "Without spin–orbit coupling, the gap in r²SCAN+rVV10 of a halide of Tl or Pb is typically about 10% too narrow.", "With spin–orbit coupling a gap in r²SCAN+rVV10 is usually too narrow, so it needn't be nearer the real one than the gap without."], "structure": {"cell": {"a": 4.886, "c": 23.87}, "sites": [["Cs", "3a", 0, 0, 0], ["Tl", "3b", 0, 0, 0.5], ["Br", "6c", 0, 0, 0.242]], "relaxed_in": "r²SCAN+rVV10", "before_relaxation": {"source": "a calculated one from the Alexandria database", "space_group": "R-3m", "cell": {"a": 4.998, "c": 24.39}, "sites": [["Cs", "3a", 0, 0, 0], ["Tl", "3b", 0, 0, 0.5], ["Br", "6c", 0, 0, 0.2426]]}}, "values": {"formation_energy_eV_per_atom": -1.459, "energy_above_hull_meV_per_atom": 48, "cohesive_energy_eV_per_atom": 2.98, "band_gap_eV": 3.49, "gap_is_direct": false, "least_direct_gap_eV": 3.7, "density_g_per_cm3": 5.02, "volume_Å3_per_atom": 41.13, "magnetic_order": "none", "formation_energy_with_spin_orbit_eV_per_atom": -1.415, "band_gap_with_spin_orbit_eV": 3.28, "least_direct_gap_with_spin_orbit_eV": 3.46, "dimensions_of_bonding": 3, "is_polar": false, "nearest_neighbours_Å": {"Tl–Br": 3.35, "Cs–Br": 3.57}, "neighbours": {"Cs": "6 Br at 3.57 Å [CsBr₆ octahedron, angles 87 to 93°]", "Tl": "6 Br at 3.35 Å [TlBr₆ octahedron, angles 86 to 94°]", "Br": "3 Tl at 3.35 Å and 3 Cs at 3.57 Å"}, "lowest_mixture_of_other_formulas": [{"formula": "CsBr", "space_group": "Pm-3m", "share_of_atoms": 0.5, "formation_energy_eV_per_atom": -2.06, "structure_is_from": "the Materials Project"}, {"formula": "TlBr", "space_group": "Pm-3m", "share_of_atoms": 0.5, "formation_energy_eV_per_atom": -0.954, "structure_is_from": "the Materials Project"}], "energy_above_that_mixture_meV_per_atom": 48}, "notes_on_the_results": {"notes": ["Through its 6 Br, Tl shares edges with 6 Tl. That count leaves out Cs.", "The relaxed crystal is itself among the listed phases, one from Alexandria.", "No moments survive from a start with parallel spins.", "The band gap is indirect, from a point near k = (0.26, 0.26, 1.5) to the zone-boundary point k = (0, 0, 1.5). The least direct gap lies at the zone-boundary point k = (0, 0, 1.5). Here k is in the reciprocal axes of the conventional cell."], "on_the_method": {"known_error": "On compounds with a large volume per atom in our tests, it missed measured formation enthalpies by 0.06 eV per atom and volumes by 1.7% on average. Its competing phases and elements may have used any of our builds. Put on one zero, their energies agreed within 0.13 meV per atom in nine of ten, but about one magnetic run in fifty ended in another state."}}, "run_times": {"relaxation_and_ground_state": ["The learned potential PET-MAD, first guess at the structure, which DFT may not use (4 atoms): 15 s on 4 vCPUs (AMD EPYC).", "Our DFT code, r²SCAN+rVV10 single point, 2 runs (4 atoms): 7 s (64 k-points, spin-polarised) and 8 s (32 k-points) on 4 vCPUs (Intel Xeon).", "Our DFT code, r²SCAN+rVV10 relaxation, 2 runs (4 atoms): 17 s (64 k-points, 5 steps) and 17 s (256 k-points, 2 steps) on 4 vCPUs (Intel Xeon).", "Our DFT code, r²SCAN+rVV10 single point with band energies, 2 runs (4 atoms, 64 k-points): 5 s (bands at 14 k-points) and 10 s (bands at 49 k-points) on 4 vCPUs (Intel Xeon).", "Our DFT code, r²SCAN+rVV10+SOC single point with band energies (4 atoms, 32 k-points, bands at 9 k-points): 14 s on 4 vCPUs (Intel Xeon).", "Our DFT code, r²SCAN+rVV10+SOC single point with band energies (4 atoms, 32 k-points, with a search for the band edges over many further k-points): 6 s on 16 vCPUs (Intel Xeon).", "Together these used 7.8 vCPU-minutes."]}}